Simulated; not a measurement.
{"formula": "SrCu2Se2", "space_group": "P-3m1", "property": "relaxed structure and formation energy", "method": {"name": "r²SCAN", "program": "dft", "known_error": "On compounds other than oxides and halides in our tests, it missed measured formation enthalpies by 0.06 eV per atom and volumes by 1.6% on average. Its competing phases and elements may have used any of our builds. Put on one zero, their energies agreed within 0.13 meV per atom in nine of ten, but about one magnetic run in fifty ended in another state."}, "notes": ["A learned potential took the relaxation's first steps, and DFT finished it. No distortion of lower symmetry was looked for, except any that an order of spins or orbitals brings, so the crystal may be unstable against one.", "The hull is built from a list of measured and predicted phases of these elements, in the same method. Most of those were relaxed by a learned potential and then loosely by DFT, which in a few left the potential's cell as it was.", "In our tests the cohesive energies of 22 transition metals missed by 0.4 eV per atom on average, and a compound carries its elements' errors in proportion.", "The formation energy is relative to fcc Sr (ferromagnetic in r²SCAN, unlike the real metal; the moments lower that metal by about 8 meV per Sr atom), fcc Cu and trigonal Se.", "r²SCAN puts Cu's and Ag's filled d levels too high, so such a compound's gap is typically 0.6 to 1.1 eV too narrow, and can close."], "caution": "Some of these results are doubtful; see the notes after them.", "values": {"formation_energy_eV_per_atom": -0.979, "energy_above_hull_meV_per_atom": 68, "cohesive_energy_eV_per_atom": 3.91, "band_gap_eV": 0.95, "gap_is_direct": true, "least_direct_gap_eV": 0.95, "density_g_per_cm3": 5.88, "volume_Å3_per_atom": 21.04, "magnetic_order": "none", "dimensions_of_bonding": 3, "is_polar": false, "nearest_neighbours_Å": {"Cu–Se": 2.5, "Sr–Se": 3.07}, "neighbours": {"Sr": "6 Se at 3.07 Å [SrSe₆ octahedron, angles 85 to 95°]", "Cu": "4 Se (3 at 2.50 and 1 at 2.51 Å) and 3 Cu at 3.01 Å [CuSe₄ tetrahedron, angles 106 to 113°]", "Se": "4 Cu (3 at 2.50 and 1 at 2.51 Å) and 3 Sr at 3.07 Å"}, "shortest_distances_of_other_pairs_Å": {"Sr–Cu": 3.54}, "lowest_mixture_of_other_formulas": [{"formula": "Cu3Se2", "space_group": "P-42_1m", "share_of_atoms": 0.5, "formation_energy_eV_per_atom": -0.191, "structure_is_from": "the Materials Project"}, {"formula": "SrSe", "space_group": "Fm-3m", "share_of_atoms": 0.4, "formation_energy_eV_per_atom": -2.376, "structure_is_from": "the Materials Project"}, {"formula": "Cu", "share_of_atoms": 0.1}], "energy_above_that_mixture_meV_per_atom": 68}, "structure": {"cell": {"a": 4.16, "c": 7.018}, "sites": [["Sr", "1a", 0, 0, 0], ["Cu", "2d", "1/3", "2/3", 0.3707], ["Se", "2d", "1/3", "2/3", 0.7281]], "relaxed_in": "r²SCAN", "before_relaxation": {"source": "a calculated one from the Alexandria database", "space_group": "P-3m1", "cell": {"a": 4.195, "c": 7.048}, "sites": [["Sr", "1a", 0, 0, 0], ["Cu", "2d", "1/3", "2/3", 0.3685], ["Se", "2d", "1/3", "2/3", 0.7283]]}}, "notes_on_the_results": {"notes": ["In a separate calculation of its elastic constants at 0 K, a strain lowered the structure's energy, so it came out mechanically unstable. These values are for it undistorted.", "Through its 6 Se, Sr shares edges with 6 Sr and 6 Cu, and corners with 12 Cu. Through its 4 Se, Cu shares edges with 3 Sr and 3 Cu, and corners with 6 Sr and 6 Cu (Cu–Se–Cu 113°).", "Another structure of this formula, one built by analogy in space group Pnma, lies 32 meV per atom below the crystal. That structure has a formation energy of −1.011 eV per atom and 20.4 Å³ per atom, and is listed with 20 atoms in its primitive cell. On its own mesh of k-points, that structure's gap is 0.8 eV in r²SCAN (a full calculation, which looks between those k-points, may find it up to 1 eV narrower, or closed).", "No moments survive from a start with parallel spins.", "The band gap is direct, at Γ."]}, "run_times": {"relaxation_and_ground_state": ["The learned potential PET-MAD, first guess at the structure, which DFT may not use (5 atoms): 9 s on 4 vCPUs (AMD EPYC).", "r²SCAN single point, 3 runs (5 atoms): from 10 s (144 k-points, spin-polarised) to 11 s (576 k-points) on 4 vCPUs (AMD EPYC), summing to 31 s.", "r²SCAN relaxation (5 atoms, 196 k-points, 6 steps): 12 s on 4 vCPUs (AMD EPYC).", "r²SCAN single point with band energies, 2 runs (5 atoms, 243 k-points): 6 s (bands at 4 k-points) and 12 s (bands at 173 k-points) on 4 vCPUs (AMD EPYC).", "Together these used 4.7 vCPU-minutes."]}}